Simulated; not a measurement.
{"formula": "Co5Se8", "space_group": "F-43m", "property": "magnetic moments under pressure", "method": {"name": "r²SCAN, from cells of slightly less and more volume with the shape and atoms relaxed, at 0 K", "program": "dft", "known_error": "In our tests of r²SCAN on three strongly magnetic metals, the net moment's fall with pressure was within 12% of the measured one in two of them, but three times too small in YFe₂, and in 29 crystals whose d ln m/d ln V was 1 or more, another meta-GGA found no magnetic order in half, and typically differed by a factor of two in the rest."}, "notes": ["The remaining notes are on the crystal's structure and ground state.", "Without a U, r²SCAN can turn an insulating sulfide or selenide with moments into a metal, as r²SCAN did GaV₄S₈ in our tests, though most such metals had no gap in HSE06 either.", "r²SCAN can give a metal moments that are too large, or that the real one lacks, and can choose the wrong order."], "values": {"log_moment_slope_with_log_volume": 1.99, "hydrostatic_bulk_modulus_GPa": 69.4}, "structure": {"cell": {"a": 9.886}, "sites": [["Co", "4a", 0, 0, 0], ["Co", "16e", 0.3782, 0.3782, 0.3782], ["Se", "16e", 0.135, 0.135, 0.135], ["Se", "16e", 0.6142, 0.6142, 0.6142]], "relaxed_in": "r²SCAN", "starting_structure": "a calculated one from the Alexandria database"}, "ground_state": {"method": "r²SCAN", "program": "dft", "energy_above_hull_meV_per_atom": 19, "magnetic_order": "ferromagnetic"}, "notes_on_the_results": {"notes": ["With 2% less and more volume (steps of 0.02 in ln V), and the shape and atoms relaxed, in the same magnetic order, the pressure changes by +1.44 and −1.34 GPa, which is a bulk modulus of 69.4 GPa.", "The integral of the spin density's size, which is 0.21 μB per atom, changes by −4.01% when squeezed and by +3.93% when stretched, so d ln m/d ln V is 1.99. The net moment changes by −0.016 and +0.010 μB per formula unit."]}, "run_times": {"this_property": ["r²SCAN relaxation in a fixed cell, 3 runs (13 atoms, 7×7×7 k-mesh, spin-polarised): from 17 s (2 steps) to 34 s (4 steps) on 16 vCPUs (AMD EPYC), summing to 79 s."]}}